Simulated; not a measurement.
{"material": "amorphous Co₅₅B₂₃Cr₂₂", "nominal_atomic_percent": {"B": 23.0, "Co": 55.0, "Cr": 22.0}, "how_its_cells_were_made": "The learned potential PET-OMat-S 1.0 cooled 4 melts of about 100 atoms (starting temperature 2400 to 2900 K) at 67 to 80 K/ps, with its pressure corrected to DFT's, to 45% of their starting temperature, and then to 300 K in a few ps. VASP, in r²SCAN at one k-point, with collinear spin from a ferromagnetic start, then relaxed each glass's atoms and volume at 0 K. So fast a quench leaves more disorder than a real glass has, and the composition may really crystallise or unmix.", "cell": "Number 3 of 4. One cell's values scatter about the glass's.", "atoms_in_the_cell": {"B": 23, "Co": 55, "Cr": 22}, "structure": {"method": "A learned potential's quench, relaxed in r²SCAN by VASP.", "cubic_cell_side_angstrom": 9.992, "positions_angstrom": {"B": [[5.6, 6.61, 7.21], [5.95, 8.04, 2.97], [1.07, 3.95, 4.43], [7.99, 4.63, 9.85], [5.26, 6.0, 0.48], [9.95, 0.1, 6.45], [9.55, 0.38, 0.64], [6.7, 2.42, 6.61], [7.1, 8.86, 5.05], [2.28, 1.54, 1.85], [2.98, 8.74, 4.89], [3.87, 8.6, 9.76], [8.53, 5.87, 5.61], [2.72, 5.87, 6.66], [9.31, 2.19, 4.54], [5.39, 3.68, 3.14], [4.82, 9.35, 2.57], [8.86, 3.01, 9.37], [0.67, 3.82, 6.85], [3.59, 9.12, 6.5], [8.26, 3.31, 1.07], [2.08, 6.34, 2.59], [9.66, 8.42, 3.23]], "Co": [[6.77, 9.92, 3.2], [7.9, 9.03, 9.22], [4.03, 7.16, 5.85], [0.96, 6.57, 8.52], [4.86, 2.43, 7.39], [8.42, 9.13, 1.67], [0.75, 5.66, 6.16], [9.87, 5.91, 3.84], [2.36, 8.42, 1.4], [3.82, 6.82, 8.37], [0.75, 9.89, 2.28], [8.25, 5.47, 1.74], [5.0, 1.39, 3.61], [4.95, 9.12, 4.61], [1.05, 1.94, 3.49], [7.04, 7.39, 1.01], [4.5, 4.93, 7.0], [6.24, 0.79, 5.65], [1.74, 0.7, 9.86], [0.29, 8.68, 0.05], [7.35, 2.46, 4.39], [1.5, 7.89, 3.71], [9.77, 8.39, 7.81], [2.39, 5.61, 4.45], [4.13, 2.65, 1.77], [1.56, 4.36, 2.37], [5.94, 6.06, 2.59], [6.63, 0.78, 8.11], [8.69, 1.45, 2.47], [2.8, 2.22, 8.01], [2.98, 0.17, 3.3], [6.09, 9.77, 0.66], [6.2, 4.22, 0.99], [5.15, 3.04, 5.24], [3.83, 0.29, 1.01], [8.58, 2.02, 6.61], [7.92, 7.46, 3.34], [1.25, 9.9, 4.89], [0.93, 2.04, 5.94], [3.49, 1.14, 5.64], [3.1, 3.05, 3.82], [9.23, 3.99, 5.4], [6.55, 2.22, 2.04], [2.18, 8.5, 8.82], [8.06, 9.52, 6.74], [5.23, 1.92, 9.87], [4.68, 5.11, 4.5], [0.62, 2.81, 8.48], [6.51, 5.68, 8.87], [2.69, 3.73, 6.04], [7.82, 1.38, 0.23], [5.78, 8.02, 9.03], [2.12, 4.66, 8.22], [1.8, 0.23, 7.35], [4.69, 7.73, 1.24]], "Cr": [[9.48, 0.8, 8.52], [9.48, 7.89, 5.4], [3.88, 7.36, 3.4], [1.73, 7.86, 6.43], [7.68, 7.18, 7.19], [3.92, 5.06, 2.06], [6.88, 4.6, 6.55], [2.44, 3.19, 0.22], [7.38, 4.85, 3.93], [0.18, 4.59, 0.3], [0.22, 6.92, 1.62], [4.34, 4.27, 9.35], [4.21, 0.09, 8.31], [5.71, 8.71, 6.82], [6.31, 6.8, 5.09], [8.96, 4.82, 7.88], [8.84, 0.1, 4.46], [2.55, 6.09, 0.42], [9.31, 3.67, 2.98], [8.77, 6.73, 9.51], [6.9, 3.2, 8.63], [0.37, 2.32, 1.01]]}}, "density": {"method": "The volume that VASP's r²SCAN gave after the learned potential's quench.", "known_error": "Against 31 measured amorphous metals it was 3% high on average, and its root-mean-square error in a change was 9%.", "g_per_cm3": 7.71}}